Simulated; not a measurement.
{"fragment": "CO", "formula": "CO", "face": "Ni₂Al₃(10-11)", "about": "Part of a network of reactions for the thermal atomic layer deposition of Ni2Al3 on itself. The slab was cut from the crystal at rev-vdW-DF2's lattice (a = 4.023, c = 4.895 Å), and is 8.5 Å thick, with its lowest 56% of atoms held and Al outermost. In rev-vdW-DF2 it had the lowest surface energy of 27 endings of 9 low-index faces that aren't polar, each in its smallest cell, at chemical potentials midway between those of the film's equilibria with its two neighbouring solids. In rev-vdW-DF2's tests of this slab with Cl, CO and an adatom, a finer k-mesh than the energies' moved an energy of adsorption by up to 0.01 eV (0.9%), a wider cell (where the site was the same) by 0.01 eV (0.9%), and more held layers by 0.04 eV (2.9%), where the percentages are of those energies' mean size.", "method": "Plane-wave PAW DFT. rev-vdW-DF2 made the structures and vibrations, from starts that learned potentials proposed, and r²SCAN+rVV10, optB88-vdW and RPBE are single points on those structures. optB88-vdW is close kin to rev-vdW-DF2, so their agreement shows little, and RPBE has no dispersion, so it binds large fragments too weakly. A star marks what is adsorbed. Each fragment is alone in its cell on a clean face, where a film that grows is crowded and rough. Energies are electronic, with no zero-point energy unless they say so. The slab is Al60Ni30, with its lowest 50 atoms held, in a cell of 1.21 nm² by 22.5 Å, with a dipole correction. Its k-mesh is 2×2 shifted for structures and 3×3 for energies, which are extrapolated from a Gaussian smearing of 0.2 eV. Each energy had a search for lower electronic states. rev-vdW-DF2's also tested for a magnet, and the other methods have spin only where it found one. Free molecules and solids were relaxed in rev-vdW-DF2 too, in cells and meshes of their own, and each method has one cutoff for them and the slab. Atoms count as bonded within 1.22 times the sum of their covalent radii plus 0.1 Å, and hollows of different stacking aren't told apart. Wavenumbers are with the slab held still, so by the reduced mass the stretch of a bond to one of its atoms is too low, by up to about half where that atom is much the lighter.", "search": "The learned potential PET-MAD relaxed 40 starts, which were made by docking it at random sites. It then tried 16 changes to the lowest. Another learned potential relaxed 48 more starts. DFT relaxed 5 of the proposed structures.", "known_errors": ["Against 9 binding energies of H, O and small molecules on Ru, Rh and Ir, derived from measurements, the mean absolute error was 0.33 eV (29% of the mean size) in rev-vdW-DF2, 0.49 (43%) in r²SCAN+rVV10, 0.33 (29%) in optB88-vdW and 0.29 (25%) in RPBE. In rev-vdW-DF2, all of them were too strong. RPBE's error is mostly that of NH₃ and two alkanes, which it binds too weakly or not at all. In rev-vdW-DF2, 7 differences between them of over 0.2 eV (0.61 on average) were 25% off, and 100% had the right sign. So rev-vdW-DF2 missed our pass mark (0.2 eV and 25%, with differences under 50% off and 85% right in sign). Trends between faces are barely tested. No measured case had a halogen, a precursor or a large ligand, or was on Mo or a compound.", "A random 75 early fragments were searched again, about three times as hard and from another seed. In rev-vdW-DF2 that found a state over 0.1 eV lower (3% of a mean formation energy) in 6 of them, by at most 0.8 eV. The larger ones among them had had about 50 to 65 starts on PET-MAD, where later ones have 112."], "adsorption_energy_eV": {"reaction": "CO(g) → CO*", "rev-vdW-DF2": -1.4, "r²SCAN+rVV10": -1.64, "optB88-vdW": -1.44, "RPBE": -0.75, "range": "0.89 eV, 68% of their mean size (0.24 eV without RPBE)", "signs": "agree"}, "formation_energy_eV": {"reaction": "CH4(g) + H2O(g) → CO* + 3 H2(g)", "rev-vdW-DF2": 1.35, "r²SCAN+rVV10": 1.44, "optB88-vdW": 1.19, "RPBE": 1.97, "range": "0.78 eV, 52% of their mean size (0.25 eV without RPBE)", "signs": "agree"}, "desorption": {"about": "Whole, by detailed balance with an ideal gas, assuming that every collision sticks with no barrier, on 15 sites a nm². It may react sooner. The adsorbate's atoms vibrate harmonically on a rigid slab, with imaginary modes and those under 50 cm⁻¹ raised to that, which understates the entropy of what is loosely bound.", "°C": [200, 300, 400], "rev-vdW-DF2_zero_point_change_on_adsorbing_eV": 0.04, "free_energy_of_adsorption_at_10_Pa_eV": {"rev-vdW-DF2": [-0.18, 0.08, 0.33], "r²SCAN+rVV10": [-0.41, -0.16, 0.09], "optB88-vdW": [-0.22, 0.04, 0.29], "RPBE": [0.47, 0.72, 0.97]}, "log10_rate_constant_per_s": {"rev-vdW-DF2": [2.3, 4.8, 6.6], "r²SCAN+rVV10": [-0.2, 2.7, 4.8], "optB88-vdW": [1.9, 4.5, 6.3], "RPBE": [9.2, 10.5, 11.4], "range": [9.4, 7.8, 6.6], "range_without_RPBE": [2.5, 2.1, 1.8]}}, "in_rev-vdW-DF2": {"bonded": "C to 4 Al; O to 2 Al", "bonds_to_the_slab_Å": {"C1–Al(s)": [1.94, 1.96, 2.14, 2.24], "O2–Al(s)": [1.91, 1.93]}, "own_bonds_Å": {"C1–O2": 1.48}, "bader_charge_e": -2.94, "bader_charges_e": {"C1": -1.63, "O2": -1.31}, "work_function_eV": {"clean": 3.87, "with_it": 4.08}, "largest_move_of_a_slab_atom_Å": 0.21, "wavenumbers_cm-1": "264 322 344 388 575 886", "poses_and_their_eV_above_it_on_the_structures_mesh": [["C to 4 Al; O to 2 Al", 0.0], ["C to 4 Al; O to 1 Al", 0.13], ["C to 4 Al and 1 Ni; O to 2 Al", 0.22], ["C to 4 Al and 1 Ni; O to 2 Al", 0.36]], "structure_Å": "C1 0.00 0.00 0.79; O2 0.35 -1.30 1.41; Al(s) -1.63 0.77 0.02; Al(s) 1.72 -1.23 0.05; Al(s) 1.07 1.43 0.03; Al(s) -0.85 -1.81 0.01"}, "run_times": ["a search for a fragment's poses with the learned potential PET-MAD (92 atoms): 197 s on 16 vCPUs (Intel Xeon).", "relaxations with a learned potential, and not DFT (92 atoms): 4 s on one shared H100.", "rev-vdW-DF2 relaxation of a slab, 6 runs (90 to 92 atoms): 31 to 190 s each on 16 vCPUs (AMD EPYC, Intel Xeon).", "rev-vdW-DF2 single point on a slab, with a search for lower electronic states, 3 runs (90 to 92 atoms): 27 to 380 s each on 16 vCPUs (AMD EPYC, Intel Xeon).", "r²SCAN+rVV10 single point on a slab, with a search for lower electronic states, 2 runs (90 to 92 atoms): 115 to 299 s each on 16 vCPUs (AMD EPYC, Intel Xeon).", "optB88-vdW single point on a slab, with a search for lower electronic states, 2 runs (90 to 92 atoms): 38 to 40 s each on 16 vCPUs (AMD EPYC).", "RPBE single point on a slab, with a search for lower electronic states, 2 runs (90 to 92 atoms): 32 to 39 s each on 16 vCPUs (AMD EPYC, Intel Xeon).", "rev-vdW-DF2 force constants of an adsorbate by finite differences in the DFT code (92 atoms): 321 s on 16 vCPUs (Intel Xeon)."]}